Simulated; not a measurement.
{"formula": "Cu9Se8", "space_group": "R3m", "property": "orbital make-up of the electronic states", "method": {"name": "r²SCAN, with Löwdin's projections of the states", "program": "our DFT code", "known_error": "In our tests on 61 crystals, our DFT code and VASP agreed within 0.05 eV on a centre and 1 point on a share nine times in ten, but another choice of orbitals often changes a share by 10 to 60% of itself, and typically moves a centre by 0.1 eV, or by 0.3 for an early metal's d and 0.7 for a metal's p."}, "notes": ["Our DFT code projects the states on free atoms' orbitals, made orthogonal by Löwdin's method, and our own script averages over energy, so counts and shares are approximate.", "A shell's centre is the mean energy of the middle 80% of its filled states, over all its element's atoms, and its marks are the means around their 10% and 90% points. Its count includes its share of the bonds, so a formally empty shell has one too.", "Energies are from the Fermi level, and states are counted down to −12 eV, or −17 for Se 4p. A shell may have gaps between its marks, so its centre is a mean and needn't be a level. Weight in a distant band can pull a mark far out, and the centre too.", "Densities of states are of both spins, and are converged to about 5%, except beside narrow peaks and in dips. Those at the Fermi level are averaged over about 0.1 eV, so beside a steep edge they take in its tail.", "The rest of the states lies in shells that aren't named, such as most elements' outer s, or in no orbital, as between the atoms. Most metals' empty p shells aren't projected on, so their neighbours' counts and shares take in part of that weight.", "These states are calculated without spin–orbit coupling, which would split Se 4p."], "values": {"filled_shells": {"Cu 3d": {"electrons_per_atom": 9.6, "centre_eV": -2.57, "lower_mark_eV": -4.1, "upper_mark_eV": -1.2}, "Se 4p": {"electrons_per_atom": 4.8, "centre_eV": -3.37, "lower_mark_eV": -5.4, "upper_mark_eV": -0.5}}, "states_at_the_fermi_level_per_eV_per_atom": 0.74, "mean_states_per_eV_per_atom_in_ranges_from_the_fermi_level": {"−1.5 to 0 eV": 0.92, "−0.3 to 0 eV": 0.78, "0 to 0.3 eV": 0.65, "0 to 1.5 eV": 0.27}, "shares_at_the_fermi_level_percent": {"Se 4p": 59, "Cu 3d": 37, "the rest": 5}, "states_at_the_fermi_level_per_eV_per_atom_of_its_element": {"Cu 3d": 0.52, "Se 4p": 0.92}}, "structure": {"cell": {"a": 3.874, "c": 76.592}, "sites": [["Cu", "3a", 0, 0, 0], ["Cu", "3a", 0, 0, 0.0632], ["Cu", "3a", 0, 0, 0.1283], ["Cu", "3a", 0, 0, 0.2505], ["Cu", "3a", 0, 0, 0.5024], ["Cu", "3a", 0, 0, 0.6243], ["Cu", "3a", 0, 0, 0.688], ["Cu", "3a", 0, 0, 0.755], ["Cu", "3a", 0, 0, 0.8764], ["Se", "3a", 0, 0, 0.0323], ["Se", "3a", 0, 0, 0.1592], ["Se", "3a", 0, 0, 0.2814], ["Se", "3a", 0, 0, 0.4087], ["Se", "3a", 0, 0, 0.5332], ["Se", "3a", 0, 0, 0.6557], ["Se", "3a", 0, 0, 0.7853], ["Se", "3a", 0, 0, 0.9071]], "relaxed_in": "r²SCAN", "starting_structure": "a calculated one from the Alexandria database"}, "ground_state": {"method": "r²SCAN", "program": "our DFT code", "energy_above_hull_meV_per_atom": 21, "magnetic_order": "none"}, "notes_on_the_results": {"notes": ["Within 1.5 eV of the Fermi level the density of states, per eV and atom and averaged over about 0.1 eV, is highest (1.05) at −1.20 eV. Within 1.5 eV of the Fermi level it is lowest (0.000) at the upper end of that range.", "The remaining notes are on the crystal's structure and ground state.", "The crystal's relaxation began in space group Cm with 17 atoms in the primitive cell, and ended within 0.03 Å of the higher symmetry of space group R3m."]}, "run_times": {"this_property": ["Our DFT code, r²SCAN single point with density of states (17 atoms, 363 k-points, 1,200-point k-mesh for the density of states): 6.6 min on 16 vCPUs (Intel Xeon)."]}}